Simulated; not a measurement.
{"formula": "Y2MgIr4Ga3", "space_group": "P-4m2", "property": "Mössbauer parameters", "of": {"nucleus": "193Ir"}, "method": {"name": "r²SCAN", "program": "dft", "known_error": "These runs use's own PAW data, which differ from the ground state's."}, "notes": ["Spin–orbit coupling is left out, which can move the gradients at and beside Ir. In our tests it moved some heavy elements' by next to nothing, and Bi's in Bi₂Se₃ by over half."], "structure": {"cell": {"a": 4.165, "c": 10.477}, "sites": [["Y", "2g", 0, 0.5, 0.2677], ["Mg", "1a", 0, 0, 0], ["Ir", "1c", 0.5, 0.5, 0.5], ["Ir", "1d", 0, 0, 0.5], ["Ir", "2g", 0, 0.5, 0.857], ["Ga", "1b", 0.5, 0.5, 0], ["Ga", "2g", 0, 0.5, 0.6251]], "relaxed_in": "r²SCAN", "starting_structure": "a calculated one from the Alexandria database"}, "values": {"sites": {"Ir1": {"isomer_shift_mm_per_s": -0.1, "quadrupole_splitting_mm_per_s": 4.53, "Vzz_1e21_V_per_m2": 29.4, "asymmetry": 0, "Vzz_axis": "along c"}, "Ir2": {"isomer_shift_mm_per_s": -0.08, "quadrupole_splitting_mm_per_s": 4.51, "Vzz_1e21_V_per_m2": 29.2, "asymmetry": 0, "Vzz_axis": "along c"}, "Ir3": {"isomer_shift_mm_per_s": 1.31, "quadrupole_splitting_mm_per_s": -2.46, "Vzz_1e21_V_per_m2": -14.8, "asymmetry": 0.71, "Vzz_axis": "along c (towards a neighbouring Ga)"}}, "mean_isomer_shift_mm_per_s": 0.61}, "ground_state": {"method": "r²SCAN", "program": "dft", "energy_above_hull_meV_per_atom": 38, "magnetic_order": "none"}, "notes_on_the_results": {"notes": ["The parameters are for atoms at rest. Velocities are for the γ ray of 73 keV. The splitting has the sign of eQVzz, for the ground level's tabulated quadrupole moment Q of +751 mb (Stone, IAEA, INDC(NDS)-0833, 2021). A site's number counts its element's sites in the structure's order.", "By Löwdin's projections in the DFT code, Ir1's d orbitals hold 8.12 electrons, and dxy + dx²−y² − (dxz + dyz)/2 − dz² is −0.11, with z along the axis of Vzz; Ir2's d orbitals hold 8.12 electrons, and dxy + dx²−y² − (dxz + dyz)/2 − dz² is −0.12, with z along the axis of Vzz; Ir3's d orbitals hold 8.40 electrons, and dxy + dx²−y² − (dxz + dyz)/2 − dz² is +0.09, with z along the axis of Vzz. These counts move charge from anions to cations, so they compare only between sites with like neighbours, and to about 0.03 electron. A positive imbalance makes Vzz more positive, but uneven p orbitals, which aren't counted, often outweigh it.", "The isomer shift is against Ir metal, from the density at the nucleus by a straight line that is fitted to the measured shifts of 7 sites. So few sites make the known error itself unsure, and five of them are complex ions, which we calculated in salts of our own choice."]}, "run_times": {"this_property": ["r²SCAN single point with electric field gradients (10 atoms, 2,250 k-points): 87 s on 4 vCPUs (Intel Xeon).", "r²SCAN single point with electric field gradients on a coarser k-mesh as a check (10 atoms, 968 k-points): 91 s on 4 vCPUs (Intel Xeon).", "r²SCAN single point (10 atoms, 486 k-points): 32 s on 4 vCPUs (AMD EPYC).", "Together these used 14 vCPU-minutes."]}}